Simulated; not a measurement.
{"formula": "SrGaGeH", "space_group": "P3m1", "property": "electronic permittivity and Born charges", "method": {"name": "HSE06 perturbation theory, with the ions held, on the structure from r²SCAN", "program": "dft", "known_error": "In our tests of HSE06 on 19 crystals without moments, the electronic permittivity was typically 2% from the measured one, and at worst 35% too low."}, "notes": ["The indices and the reflectance, at normal incidence, hold well below the gap and above the vibrations, and the polarisability is by Clausius and Mossotti's relation. A single permittivity is a mean over directions, and the single index and the reflectance follow from the mean electronic permittivity. The principal indices are listed lowest first, and the birefringence is their spread.", "Tensors have x along a and y in the plane of a and b, and a Born tensor is that of the atom at its site's listed position, with a row for each direction of the field.", "The structure's stability wasn't tested in HSE06."], "caution": "Some of these results are doubtful; see the notes after them.", "structure": {"cell": {"a": 4.212, "c": 4.993}, "sites": [["Sr", "1a", 0, 0, 0], ["Ga", "1b", "1/3", "2/3", 0.4447], ["Ge", "1c", "2/3", "1/3", 0.562], ["H", "1b", "1/3", "2/3", 0.0981]], "relaxed_in": "r²SCAN", "starting_structure": "a calculated one from the Materials Project"}, "values": {"electronic_permittivity": 12.7, "refractive_index": 3.57, "principal_refractive_indices": [3.126, 3.77, 3.77], "birefringence": 0.644, "reflectance_below_the_gap": 0.316, "electronic_polarisability_Å3_per_formula_unit": 14.6, "electronic_permittivity_tensor": [[14.2, 0, 0], [0, 14.2, 0], [0, 0, 9.77]], "born_charges_e": [{"site": "Sr", "mean": 2.34, "tensor": [[2.13, 0, 0], [0, 2.13, 0], [0, 0, 2.77]]}, {"site": "Ga", "mean": 1.44, "tensor": [[1.65, 0, 0], [0, 1.65, 0], [0, 0, 1.03]]}, {"site": "Ge", "mean": -2.22, "tensor": [[-2.4, 0, 0], [0, -2.4, 0], [0, 0, -1.85]]}, {"site": "H", "mean": -1.56, "tensor": [[-1.37, 0, 0], [0, -1.37, 0], [0, 0, -1.95]]}]}, "ground_state": {"method": "r²SCAN", "program": "dft", "energy_above_hull_meV_per_atom": 0, "magnetic_order": "none"}, "notes_on_the_results": {"notes": ["Where the gap without exact exchange is narrow or closed, as it is here, HSE06's electronic permittivity can be far off.", "The remaining notes are on the crystal's structure and ground state.", "At its size, the gap in r²SCAN is typically 20 to 40% too narrow, by our tests, and can be under half the real one."]}, "run_times": {"this_property": ["HSE06 single point (4 atoms, 5×5×5 k-mesh): 8 s on 16 vCPUs (AMD EPYC).", "HSE06 DFPT permittivity and Born charges with their ground state (4 atoms, 5×5×5 k-mesh, 2,560-point k-mesh for the field's response in a reduced basis, 4,800-point k-mesh for the sum of the electric susceptibility, 3×3×3 k-mesh for the exact exchange in that response): 9.7 min on 16 vCPUs (AMD EPYC).", "Together these used 2.6 vCPU-hours."]}}